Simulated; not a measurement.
{"formula": "Ag", "space_group": "Fm-3m", "property": "relaxed structure and ground state", "method": {"name": "optB86b-vdW", "program": "VASP 6.6.1", "in_general": "The crystal is relaxed with density functional theory in VASP, a plane-wave PAW code, using optB86b-vdW, a nonlocal van der Waals functional, with spin. DFT starts from a learned potential's guess (PET-MAD or PET-OMat) where that lies near the starting structure, and from the starting structure too where the guess goes far. A few collinear magnetic orders are tried wherever a moment survives, and the relaxation keeps the starting symmetry unless such an order lowers it. All this is at 0 K, for perfectly ordered crystals, without zero-point energy, spin–orbit coupling or a Hubbard U. VASP gives the energies, forces and stresses, and our own optimiser moves the atoms and the cell, with the stress corrected for the finite cutoff."}, "structure": {"cell": {"a": 4.094}, "sites": [["Ag", "4a", 0, 0, 0]], "relaxed_in": "optB86b-vdW", "starting_structure": "a measured one from the Crystallography Open Database", "before_relaxation": {"space_group": "Fm-3m", "cell": {"a": 4.086}, "sites": [["Ag", "4a", 0, 0, 0]]}}, "values": {"volume_Å3_per_atom": 17.16, "density_g_per_cm3": 10.44, "formation_energy_eV_per_atom": 0.0, "band_gap_eV": 0.0, "magnetic_order": "none"}, "measured": ["Measured at 293 K: a = 4.086 Å (Suh et al., Journal of Materials Science, 1988; COD 9013045). The relaxed volume is 0.6% larger."], "notes_on_the_results": {"notes": ["Relaxed Ag: space group Fm-3m, 1 atom in the primitive cell, 17.16 Å³ per atom, 10.44 g/cm³", "Neighbours: Ag has 12 Ag at 2.90 Å [cuboctahedron].", "Formation energy: 0.000 eV per atom, from fcc Ag (space group Fm-3m).", "Magnetism: no moments. No lower state came from starting with parallel spins.", "Band gap (optB86b-vdW): none, so it is a metal. The density of states at the Fermi level, averaged over about 0.1 eV, is 0.27 per eV per atom."]}, "run_times": {"this_calculation": ["VASP, optB86b-vdW single point, 3 runs (1 atom, light settings): from 11 s (13×13×13 k-mesh) to 15 s (7×7×7 k-mesh, spin-polarised) on 16 vCPUs, summing to 40 s.", "The learned potential PET-OMat, finite-difference Hessian to precondition DFT's relaxation, 2 runs (1 atom): 10 to 11 s each on 4 vCPUs (AMD EPYC).", "VASP, optB86b-vdW relaxation, 2 runs (1 atom, 3 steps): 36 s (14×14×14 k-mesh) and 41 s (18×18×18 k-mesh) on 16 vCPUs (AMD EPYC).", "VASP, optB86b-vdW single point with band energies (1 atom, 14×14×14 k-mesh, bands at 199 k-points): 17 s on 16 vCPUs (AMD EPYC).", "Together these used 37 vCPU-minutes."]}}